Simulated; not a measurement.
{"formula": "Ir2CuAl4", "space_group": "R-3m", "property": "pair of antisites", "of": {"defect": "Cu and Ir on each other's sites", "charge": 0}, "method": {"name": "r²SCAN supercell, relaxed in a fixed cell", "program": "dft", "known_error": "It wasn't checked against measurement; in our tests larger cells changed it by up to 0.52 eV, and may change it by more where the two atoms aren't neighbours or leave their sites."}, "notes": ["Two nearby atoms of unlike elements, from among Al, Cu and Ir, were exchanged in a supercell of 49 atoms that repeats every 9.3 Å, and all atoms were relaxed in the fixed cell.", "An element's sites are numbered in the order in which the structure lists them.", "The values leave out spin–orbit coupling."], "values": {"energy_to_exchange_two_nearby_atoms_eV": 0.35}, "structure": {"cell": {"a": 4.211, "c": 19.974}, "sites": [["Ir", "6c", 0, 0, 0.2558], ["Cu", "3a", 0, 0, 0], ["Al", "6c", 0, 0, 0.1305], ["Al", "6c", 0, 0, 0.3871]], "relaxed_in": "r²SCAN", "starting_structure": "a calculated one from the Alexandria database"}, "ground_state": {"method": "r²SCAN", "program": "dft", "energy_above_hull_meV_per_atom": 20, "magnetic_order": "none"}, "notes_on_the_results": {"notes": ["The cheapest pair is Cu–Ir (2.88 Å), whose exchange takes 0.35 eV.", "The mean distance to the atoms that were nearest to each site goes from 2.75 to 2.74 Å with Ir on Cu's site (1 Cu, 5 Ir and 8 Al, which end at 2.57 to 2.99 Å) and from 2.56 to 2.57 Å with Cu on Ir's site (8 Al, which end at 2.46 to 2.69 Å).", "A learned potential (PET-OMat) gave DFT its first guesses, and found no other low minimum by pushing the atoms around this pair, leaving aside any in which it goes back. Also relaxed: Al2–Cu (2.66 Å), 1.15 eV higher. That comparison is only on the relaxation's coarser k-points. Further pairs were relaxed only with that potential, which puts Al1–Cu (2.61 Å), Al1–Ir (2.50 Å), Al1–Ir (2.65 Å) and 2 more higher, though it can misrank them."]}, "run_times": {"this_property": ["The learned potential PET-OMat, relaxations of a supercell with an antisite pair (49 atoms, 7 defect positions): 25 s on 16 vCPUs (Intel Xeon).", "r²SCAN relaxation in a fixed cell, 3 runs (49 atoms, 3×3×3 k-mesh, 4 steps): 31 to 38 s each on 16 vCPUs (AMD EPYC), summing to 1.7 min.", "r²SCAN single point, 5 runs (49 atoms): from 58 s (3×3×3 k-mesh, spin-polarised) to 1.8 min (243 k-points) on 16 vCPUs (AMD EPYC), summing to 6.0 min.", "r²SCAN single point, 2 runs (7 atoms): 5 s (189 k-points) and 14 s (1,701 k-points) on 4 vCPUs (AMD EPYC).", "Together these used 2.2 vCPU-hours.", "Its runs, timed or not, include those on the perfect crystal."]}}